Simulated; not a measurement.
{"formula": "Ga2BiAs", "space_group": "P-4m2", "property": "electric field gradients and quadrupole couplings", "method": {"name": "r²SCAN+rVV10", "program": "dft", "known_error": "In our tests on 74 crystals, 83 quadrupole couplings of various elements lay typically 10% from the measured ones, and within 25% four times in five, though small ones can be far off."}, "notes": ["The gradients are for atoms at rest. Vzz is the tensor's principal value of largest size. A coupling is the size of eQVzz/h, for the isotope's tabulated quadrupole moment Q (Stone, IAEA, INDC(NDS)-0833, 2021, and for Bi arXiv:2503.19488). The gradients are calculated with harder PAW data than usual, which can change the gradients at elements other than Bi by about a tenth.", "Spin–orbit coupling is left out, which can move the gradients at and beside Bi. In our tests it moved some heavy elements' by next to nothing, and Bi's in Bi₂Se₃ by over half."], "caution": "Some of these results are doubtful; see the notes after them.", "values": {"sites": {"Ga": {"Vzz_1e21_V_per_m2": 0.28, "asymmetry": 0.24, "isotope": "69Ga", "quadrupole_coupling_size_MHz": 1.14, "highest_NQR_line_MHz": 0.575}, "Bi": {"Vzz_1e21_V_per_m2": 7.28, "asymmetry": 0.0, "Vzz_axis": "along c", "isotope": "209Bi", "quadrupole_coupling_size_MHz": 74.2, "highest_NQR_line_MHz": 12.4}, "As": {"Vzz_1e21_V_per_m2": -2.7, "asymmetry": 0.0, "isotope": "75As", "quadrupole_coupling_size_MHz": 20.3, "highest_NQR_line_MHz": 10.2}}}, "structure": {"cell": {"a": 4.217, "c": 6.018}, "sites": [["Ga", "2g", 0, 0.5, 0.2746], ["Bi", "1a", 0, 0, 0], ["As", "1c", 0.5, 0.5, 0.5]], "relaxed_in": "r²SCAN+rVV10", "starting_structure": "a calculated one from the Materials Project"}, "ground_state": {"method": "r²SCAN+rVV10", "program": "dft", "energy_above_hull_meV_per_atom": 68, "magnetic_order": "none"}, "notes_on_the_results": {"notes": ["By Löwdin's projections, Bi's p orbital along the axis of Vzz holds 1.08 electrons, and the two across it 1.10 each on average. These counts move charge from anions to cations, so they compare only between sites with like neighbours, and to about 0.03 electron. In our tests an imbalance of under 0.2 electron followed the gradient poorly.", "At Ga and As, a coarser mesh of k-points may change the gradient by up to a quarter, or by 0.04 × 10²¹ V/m² where it is small.", "The remaining notes are on the crystal's structure and ground state.", "Learned potentials relaxed some other structures of this formula and put them higher, and DFT didn't calculate them, so one may still be lower.", "The ground state's bands, in r²SCAN+rVV10, touch or overlap only slightly, and that functional can close a real gap."]}, "run_times": {"this_property": ["r²SCAN+rVV10 single point with electric field gradients, 2 runs (4 atoms, 800 eV cutoff): 26 s (3,528 k-points) and 56 s (9,386 k-points) on 16 vCPUs (AMD EPYC).", "r²SCAN+rVV10 single point (4 atoms, 1,936 k-points): 35 s on 4 vCPUs (AMD EPYC).", "Together these used 24 vCPU-minutes."]}}